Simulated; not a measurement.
{"formula": "AmS2", "space_group": "P2_1/c", "property": "electric field gradients and quadrupole couplings", "method": {"name": "r²SCAN", "program": "dft", "known_error": "In our tests on 74 crystals, none a known magnet or with a U, 83 quadrupole couplings lay typically 10% from the measured ones, but small ones can be far off, and in four salts with nearly degenerate d orbitals Fe's Mössbauer splittings were mostly 1.6 to 3 times too large."}, "notes": ["The gradients are for atoms at rest. Vzz is the tensor's principal value of largest size. A coupling is the size of eQVzz/h, for the isotope's tabulated quadrupole moment Q (Stone, IAEA, INDC(NDS)-0833, 2021). A site's number counts its element's sites in the structure's order.", "Spin–orbit coupling is left out, which can move the gradients at and beside Am. In our tests it moved some heavy elements' by next to nothing, and Bi's in Bi₂Se₃ by over half.", "The gradients are those of the magnetic state, whose order, uneven filling of the orbitals or slight distortion can give a site a gradient or an asymmetry that the structure's symmetry forbids. Where it makes a site's atoms differ, the largest is given. An NQR line leaves out the hyperfine field of that order, which would split it.", "The remaining notes are on the crystal's structure and ground state.", "Nearly all the compounds of Am from which the hull is built are copies of like elements' compounds, so a missing competing phase is likelier than usual.", "A partly filled 5f shell has several states in r²SCAN, and a calculation can end in one that is up to 0.1 eV per atom above the lowest, with another gap and another ranking of the magnetic orders. In our tests against measurement, r²SCAN bound trivalent americium too weakly, by about 0.8 eV for each Am atom, and tetravalent by 0.4. So it can make americium divalent where it really isn't.", "The ground state's moments on americium are the spins alone, without the orbital moments that spin–orbit coupling brings. In trivalent americium, the usual kind, the orbital moment cancels the spin, so americium may really have no moment.", "r²SCAN puts the filled 5f levels of americium too high and the empty ones too low, which can close a gap, and then makes its magnetic order unreliable.", "r²SCAN can give a metal moments that are too large, or that the real one lacks, and can choose the wrong order."], "caution": "Some of these results are doubtful; see the notes after them.", "structure": {"cell": {"a": 8.027, "b": 3.998, "c": 7.966, "beta": 90.23}, "sites": [["Am", "4e", 0.2171, 0.2208, 0.3658], ["S", "4e", 0.1372, 0.7342, 0.123], ["S", "4e", 0.4973, 0.6577, 0.394]], "relaxed_in": "r²SCAN", "starting_structure": "a guess, made by putting other elements into another crystal's structure, with its cell estimated from like compounds, by learned potentials and a fit to DFT's volumes"}, "values": {"sites": {"Am": {"Vzz_1e21_V_per_m2": null}, "S1": {"Vzz_1e21_V_per_m2": -1.52, "asymmetry": 0.99, "isotope": "33S", "quadrupole_coupling_size_MHz": 2.54, "highest_NQR_line_MHz": 1.46}, "S2": {"Vzz_1e21_V_per_m2": 21.4, "asymmetry": 0.17, "Vzz_axis": "towards a neighbouring S", "isotope": "33S", "quadrupole_coupling_size_MHz": 35.9, "highest_NQR_line_MHz": 18.0}}}, "ground_state": {"method": "r²SCAN", "program": "dft", "energy_above_hull_meV_per_atom": 2, "magnetic_order": "ferromagnetic"}, "notes_on_the_results": {"notes": ["In 10²¹ V/m², Vzz comes out as −9.02 (asymmetry 0.44) at Am. That isn't given as a value, since the f shell may be partly filled, and this calculation can't be relied on for which of its orbitals are filled.", "By Löwdin's projections, S1's p orbital along the axis of Vzz holds 1.53 electrons, and the two across it 1.51 each on average; S2's p orbital along the axis of Vzz holds 1.07 electrons, and the two across it 1.59 each on average. These counts move charge from anions to cations, so they compare only between sites with like neighbours, and to about 0.03 electron. In our tests such counts followed large changes of a gradient, but not always those of about 10%.", "Where the asymmetry is near 1, Vzz's sign and axis say little."]}, "run_times": {"this_property": ["r²SCAN single point with electric field gradients, 2 runs (12 atoms, spin-polarised): 59 s (336 k-points) and 1.9 min (720 k-points) on 16 vCPUs (Intel Xeon).", "r²SCAN single point (12 atoms, 336 k-points, spin-polarised): 93 s on 16 vCPUs (Intel Xeon).", "Together these used 70 vCPU-minutes."]}}